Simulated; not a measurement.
{"formula": "Ba2TiS4", "space_group": "P2_1/m", "property": "point defect", "of": {"defect": "N on S's site", "site": ["S", "4f", -0.0097, 0.0059, 0.7241]}, "method": {"name": "HSE06 supercell at one k-point, with the atoms held where r²SCAN+rVV10 left them after a search in PBEsol, and corrected for its size", "program": "VASP 6.6.1, with our DFT code for the band gap and the permittivities, and pydefect 0.10.1 for the correction"}, "notes": ["Charges from +3 to −1 were calculated, in a supercell of 56 atoms whose images lie 11.5 Å apart. There, at one mean-value k-point, away from Γ, VASP relaxed 19 defect structures with PBEsol, and then, with r²SCAN+rVV10, the best at each charge that the defect held. A relaxation stops, often at its first step in the second functional, once it is predicted to gain under 4 meV more in the first or 8 meV in the second, and that gain is counted. One that runs out of steps may have up to 50 meV left. The size correction (after Kumagai and Oba) uses a static permittivity of 9.8 to 15.8 by axis. Of three sites it is on the one that is lowest at a charge of −1, by 0.42 and 0.59 eV in PBEsol. Its other charges were started only there, and on another site its levels may differ.", "Only the nearest neighbours are listed, so longer bonds may be left out.", "The remaining notes are on the crystal's structure and ground state.", "The gap in r²SCAN+rVV10 is typically 20 to 30% too narrow, by our tests."], "caution": "Some of these results are doubtful; see the notes after them.", "values": {"host_band_gap_eV": 3.3, "stable_charges": [2, 1, -1], "transition_levels": [{"charges": "+2/+1", "above_valence_band_eV": 0.13, "below_conduction_band_eV": 3.18}, {"charges": "+1/-1", "above_valence_band_eV": 1.09, "below_conduction_band_eV": 2.21}]}, "structure": {"cell": {"a": 6.809, "b": 6.763, "c": 8.972, "beta": 109.54}, "sites": [["Ba", "2e", 0.2054, 0.25, 0.0388], ["Ba", "2e", 0.299, 0.25, 0.5794], ["Ti", "2e", 0.791, 0.25, 0.2116], ["S", "2e", 0.5777, 0.25, 0.3582], ["S", "2e", 0.63, 0.25, 0.9462], ["S", "4f", -0.0097, 0.0059, 0.7241]], "relaxed_in": "r²SCAN+rVV10", "starting_structure": "a calculated one from the Alexandria database"}, "ground_state": {"method": "r²SCAN+rVV10", "program": "our DFT code", "energy_above_hull_meV_per_atom": 0, "magnetic_order": "none"}, "notes_on_the_results": {"notes": ["VASP then ran HSE06 on four of the defect's structures and on the perfect cell, with the atoms held. Those are the states that were stable in r²SCAN or might become so, and the hybrid hasn't tested any other charge. The valence-band top is the perfect cell's highest level, moved by r²SCAN's step from its k-point to the true top, and the gap of 3.3 eV is HSE06's by our DFT code.", "As the Fermi level rises through the gap, the defect's charge goes from +2 to +1, then −1. (+2/+1) lies 0.13 eV above the valence-band top and 3.18 eV below the conduction-band bottom. (+1/−1) lies 1.09 eV above the valence-band top and 2.21 eV below the conduction-band bottom. It takes more than one electron at once (negative U), and there the charge 0 lies 0.23 eV higher.", "Counting from the valence-band top, the study from r²SCAN+rVV10's energies, in the same gap, has (+2/+1) at 0.21 eV; (+1/−1) at 1.03 eV.", "At a charge of −1, it has 1 Ti at 1.74 Å and 1 Ba at 2.83 Å, where S had 1 Ti at 2.23 Å and 1 Ba at 3.17 Å, and lies 0.5 Å off the site. At a charge of +1, it has 1 S at 1.68 Å, 1 Ti at 1.87 Å and 1 Ba at 2.82 Å, where S had 1 Ti at 2.23 Å and 1 Ba at 3.17 Å, and lies 1.0 Å off the site, and one S atom has moved 1.0 Å towards the defect's site. At a charge of +2, with one unpaired electron and 74% of the atoms' spin on one N and one S, it has 1 S at 1.64 Å, 1 Ti at 1.94 Å and 1 Ba at 2.97 Å, where S had 1 Ti at 2.23 Å and 1 Ba at 3.17 Å, and lies 1.0 Å off the site, and one S atom has moved 1.1 Å towards the defect's site.", "At a charge of +2, HSE06 leaves a force of 1.1 eV/Å, net of any in the perfect cell, on an atom, so that state might gain up to some tenths of an eV by relaxing.", "That near the valence-band top, and at so high a charge, (+2/+1) may not lie in the gap at all, given the error of the correction for the cell's size.", "In the study in r²SCAN, the last hole at a charge of +2 is bound hardly more deeply, if at all, than one that traps itself in the perfect crystal, which gains perhaps 0.19 eV with its self-interaction avoided. So it may belong or pass to the host, and that charge may not be stable. HSE06 often makes so wide a gap too narrow, by a few tenths of an eV or, in the widest, by over 2 eV, so levels may lie further from one edge or both than is given, and one just inside the true gap may be missed.", "Another form of this crystal is 3 meV per atom lower, so this one may be unstable to a distortion that this supercell can't hold."], "on_the_method": {"known_error": "Only two deep acceptors' levels were checked, which were 0.06 and 0.13 eV deeper than measured."}}, "run_times": {"this_property": ["Our DFT code, r²SCAN single point, 2 runs (14 atoms): 12 s (24 k-points) and 25 s (96 k-points) on 4 vCPUs (AMD EPYC).", "Our DFT code, r²SCAN single point with band energies, 3 runs (14 atoms, 24 k-points): from 9 s (bands at 50 k-points) to 17 s (bands at 86 k-points) on 16 vCPUs (AMD EPYC), summing to 36 s.", "Our DFT code, r²SCAN single point with band energies (14 atoms, 24 k-points, bands at 10 k-points): 15 s on 4 vCPUs (AMD EPYC).", "Our DFT code, HSE06 single point with band energies (14 atoms, 24 k-points, bands at 3 k-points): 2.7 min on 16 vCPUs (AMD EPYC).", "Our DFT code, r²SCAN single point with band energies (14 atoms, 72 k-points, bands at 4 k-points): 21 s on 4 vCPUs (Intel Xeon).", "Our DFT code, r²SCAN DFPT Γ-point phonons, permittivity and Born charges with their ground state (14 atoms, 40 k-points, further k-points of its own for the field's response): 42 s on 16 vCPUs (AMD EPYC).", "pydefect, finite-size charge corrections, 23 runs: 2 to 4 s each on 4 vCPUs, summing to 50 s.", "Its runs, timed or not, include those on the perfect crystal, and the semilocal search for the defect's structures."]}}